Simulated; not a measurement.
{"material": "amorphous Lu₂Si₂O₇ on GaN", "family": "amorphous insulators on GaN and silicon carbide", "design": {"channel": "GaN", "host": "Si", "guest": "Lu", "share": 0.5, "nitrogen": 0}, "what": "one periodic stack of amorphous Lu₂Si₂O₇ and GaN(0001), with two interfaces", "formula": "Ga120Lu20H18N120O79Si20", "method": "Quenched from the melt with the learned potential PET-MAD, and partly relaxed in r²SCAN with the channel's inner planes held. The barriers use this stack's line-up, HSE06 edges for the channel, and dielectric-dependent PBE0 edges for the vibrating glass. The channel is two mirrored halves, whose backs are capped with hydrogen and face each other across a gap.", "check_against_measurements": {"summary": "Barriers for holes were compared with 18 photoemission values from three groups, mostly of simple oxides on GaN. A change of insulator within one group's values was 0.63 eV off, against 1.03 eV for predicting no change, but among the metal oxides alone it was hardly better than predicting no change. Barriers for electrons failed the same check (1.6 eV off, no better than no change), and oxynitrides, the interface's own dipole and the other properties are unchecked.", "properties": {"barrier for holes": {"bar": "missed, with an error in a change of 0.63 eV, where 0.5 was allowed and predicting no change gives 1.03", "least_change_taken_as_resolved": "0.65 eV"}}, "failed": {"barrier for electrons": "an error in a change of 1.63 eV, against a bar of 0.50 and 1.60 for predicting no change"}}, "known_limit": "Against 12 measured cases on GaN and SiC, ten of this method's conduction edges were within about 0.8 eV, as often high as low. MgO's was about 3 eV too low, and that of an oxide of Al and Ti 1.5 eV too high. So a change in the barrier for electrons between insulators was no better than predicting none.", "caveats": ["By our own rule, a cell is partly crystallised if its cations' strongest Bragg peak is over half a perfect crystal's. Glassy ones have 0.15 to 0.4 of it, and some lie between.", "The hybrid's gaps of these glasses can miss those of real films by about 2 eV either way. Silica's is 9.9 eV against a measured 8.9 (Afanas'ev and Stesmans, 2000), and MgO's barriers on GaN are 2.3 eV for holes and 0.1 for electrons, against a measured 1.2 and 2.8 (Supardan and colleagues, 2019)."], "against_photoemission": "This very pair wasn't compared. In the check's SiO₂ on GaN, the barrier for holes is within 0.1 eV of the median of 2 series of measurements (whose values span 1.2 eV). This design may miss by another amount.", "quench_ps": 13.8, "partly_crystallised": false, "strongest_bragg_peak_of_the_cations": 0.264, "barriers_ev": {"electrons": 2.769, "holes": 1.495}, "r2scan_gap_at_one_k_point_ev": 2.195, "largest_force_left_ev_angstrom": 0.069, "structure_from_learned_potential": {"lattice_angstrom": [[9.567, 5.524, 0.0], [-9.567, 5.524, 0.0], [0.0, 0.0, 45.597]], "sites_fractional": [["Ga", 0.0063, 0.5089, 0.6116], ["Ga", 0.1696, 0.8443, 0.6148], ["Ga", 0.0028, 0.0059, 0.6166], ["Ga", 0.1724, 0.3382, 0.6142], ["Ga", 0.3366, 0.6699, 0.6145], ["Ga", 0.3382, 0.173, 0.6117], ["Ga", 0.5015, 0.5002, 0.6103], ["Ga", 0.6645, 0.8296, 0.6177], ["Ga", 0.502, 0.9976, 0.6167], ["Ga", 0.6734, 0.3369, 0.6159], ["Ga", 0.8314, 0.666, 0.6154], ["Ga", 0.8448, 0.1824, 0.6195], ["N", 0.1745, 0.6796, 0.6009], ["N", 0.339, 0.0043, 0.601], ["N", 0.1679, 0.1703, 0.6001], ["N", 0.3342, 0.5028, 0.5991], ["N", 0.5044, 0.8351, 0.6009], ["N", 0.508, 0.3352, 0.6001], ["N", 0.6703, 0.6697, 0.6001], ["N", 0.8329, 0.0055, 0.6055], ["N", 0.6717, 0.1683, 0.6039], ["N", 0.8359, 0.5028, 0.6004], ["N", 0.9978, 0.8355, 0.6019], ["N", 0.0044, 0.3383, 0.6004], ["Ga", 0.1687, 0.6691, 0.558], ["Ga", 0.3345, 0.9997, 0.5582], ["Ga", 0.166, 0.1671, 0.5579], ["Ga", 0.3324, 0.5002, 0.5573], ["Ga", 0.501, 0.8336, 0.5586], ["Ga", 0.5016, 0.3333, 0.5574], ["Ga", 0.6682, 0.6684, 0.5578], ["Ga", 0.8328, 0.0009, 0.5602], ["Ga", 0.6678, 0.1666, 0.5597], ["Ga", 0.833, 0.5003, 0.5579], ["Ga", 0.9994, 0.8335, 0.5587], ["Ga", 0.9999, 0.3327, 0.5581], ["N", 0.0, 0.5, 0.5443], ["N", 0.1667, 0.8333, 0.5443], ["N", 0.0, 0.0, 0.5443], ["N", 0.1667, 0.3333, 0.5443], ["N", 0.3333, 0.6667, 0.5443], ["N", 0.3333, 0.1667, 0.5443], ["N", 0.5, 0.5, 0.5443], ["N", 0.6667, 0.8333, 0.5443], ["N", 0.5, 0.0, 0.5443], ["N", 0.6667, 0.3333, 0.5443], ["N", 0.8333, 0.6667, 0.5443], ["N", 0.8333, 0.1667, 0.5443], ["Ga", 0.0, 0.5, 0.5014], ["Ga", 0.1667, 0.8333, 0.5014], ["Ga", 0.0, 0.0, 0.5014], ["Ga", 0.1667, 0.3333, 0.5014], ["Ga", 0.3333, 0.6667, 0.5014], ["Ga", 0.3333, 0.1667, 0.5014], ["Ga", 0.5, 0.5, 0.5014], ["Ga", 0.6667, 0.8333, 0.5014], ["Ga", 0.5, 0.0, 0.5014], ["Ga", 0.6667, 0.3333, 0.5014], ["Ga", 0.8333, 0.6667, 0.5014], ["Ga", 0.8333, 0.1667, 0.5014], ["N", 0.1667, 0.6667, 0.4874], ["N", 0.3333, 1.0, 0.4874], ["N", 0.1667, 0.1667, 0.4874], ["N", 0.3333, 0.5, 0.4874], ["N", 0.5, 0.8333, 0.4874], ["N", 0.5, 0.3333, 0.4874], ["N", 0.6667, 0.6667, 0.4874], ["N", 0.8333, 1.0, 0.4874], ["N", 0.6667, 0.1667, 0.4874], ["N", 0.8333, 0.5, 0.4874], ["N", 0.0, 0.8333, 0.4874], ["N", 1.0, 0.3333, 0.4874], ["Ga", 0.1667, 0.6667, 0.4445], ["Ga", 0.3333, 1.0, 0.4445], ["Ga", 0.1667, 0.1667, 0.4445], ["Ga", 0.3333, 0.5, 0.4445], ["Ga", 0.5, 0.8333, 0.4445], ["Ga", 0.5, 0.3333, 0.4445], ["Ga", 0.6667, 0.6667, 0.4445], ["Ga", 0.8333, 1.0, 0.4445], ["Ga", 0.6667, 0.1667, 0.4445], ["Ga", 0.8333, 0.5, 0.4445], ["Ga", 0.0, 0.8333, 0.4445], ["Ga", 1.0, 0.3333, 0.4445], ["N", 0.0, 0.5, 0.4304], ["N", 0.1667, 0.8333, 0.4304], ["N", 0.0, 0.0, 0.4304], ["N", 0.1667, 0.3333, 0.4304], ["N", 0.3333, 0.6667, 0.4304], ["N", 0.3333, 0.1667, 0.4304], ["N", 0.5, 0.5, 0.4304], ["N", 0.6667, 0.8333, 0.4304], ["N", 0.5, 0.0, 0.4304], ["N", 0.6667, 0.3333, 0.4304], ["N", 0.8333, 0.6667, 0.4304], ["N", 0.8333, 0.1667, 0.4304], ["Ga", 0.0, 0.5, 0.3875], ["Ga", 0.1667, 0.8333, 0.3875], ["Ga", 0.0, 0.0, 0.3875], ["Ga", 0.1667, 0.3333, 0.3875], ["Ga", 0.3333, 0.6667, 0.3875], ["Ga", 0.3333, 0.1667, 0.3875], ["Ga", 0.5, 0.5, 0.3875], ["Ga", 0.6667, 0.8333, 0.3875], ["Ga", 0.5, 0.0, 0.3875], ["Ga", 0.6667, 0.3333, 0.3875], ["Ga", 0.8333, 0.6667, 0.3875], ["Ga", 0.8333, 0.1667, 0.3875], ["N", 0.1667, 0.6667, 0.3735], ["N", 0.3333, 1.0, 0.3735], ["N", 0.1667, 0.1667, 0.3735], ["N", 0.3333, 0.5, 0.3735], ["N", 0.5, 0.8333, 0.3735], ["N", 0.5, 0.3333, 0.3735], ["N", 0.6667, 0.6667, 0.3735], ["N", 0.8333, 1.0, 0.3735], ["N", 0.6667, 0.1667, 0.3735], ["N", 0.8333, 0.5, 0.3735], ["N", 0.0, 0.8333, 0.3735], ["N", 1.0, 0.3333, 0.3735], ["H", 0.3333, 1.0, 0.3511], ["H", 0.1667, 0.1667, 0.3511], ["H", 0.3333, 0.5, 0.3511], ["H", 0.5, 0.8333, 0.3511], ["H", 0.6667, 0.6667, 0.3511], ["H", 0.6667, 0.1667, 0.3511], ["H", 0.8333, 0.5, 0.3511], ["H", 0.0, 0.8333, 0.3511], ["H", 1.0, 0.3333, 0.3511], ["Ga", 0.9966, 0.5015, 0.0001], ["Ga", 0.1647, 0.8346, 0.0024], ["Ga", 0.9978, 0.0024, 0.0073], ["Ga", 0.161, 0.3312, 0.9979], ["Ga", 0.3261, 0.6638, 0.0036], ["Ga", 0.3328, 0.1597, 0.9978], ["Ga", 0.4892, 0.4947, 0.999], ["Ga", 0.6561, 0.8268, 0.0003], ["Ga", 0.4921, 0.9962, 0.9985], ["Ga", 0.661, 0.3314, 0.9986], ["Ga", 0.8282, 0.6701, 0.0033], ["Ga", 0.8294, 0.1705, 0.9982], ["N", 0.1589, 0.6653, 0.0159], ["N", 0.3298, 0.9984, 0.0151], ["N", 0.1671, 0.1673, 0.0136], ["N", 0.3241, 0.4951, 0.0148], ["N", 0.4955, 0.8322, 0.0144], ["N", 0.4946, 0.33, 0.0132], ["N", 0.6574, 0.6618, 0.0148], ["N", 0.8271, 0.9988, 0.0125], ["N", 0.6617, 0.165, 0.0135], ["N", 0.8295, 0.501, 0.0133], ["N", 0.9975, 0.8354, 0.0155], ["N", 0.997, 0.3346, 0.0133], ["Ga", 0.1653, 0.6659, 0.058], ["Ga", 0.334, 0.0008, 0.0572], ["Ga", 0.1697, 0.1692, 0.0572], ["Ga", 0.3323, 0.4988, 0.0571], ["Ga", 0.4995, 0.8342, 0.0571], ["Ga", 0.4996, 0.3329, 0.0561], ["Ga", 0.6642, 0.6653, 0.0573], ["Ga", 0.8307, 0.0003, 0.0572], ["Ga", 0.6657, 0.1665, 0.0561], ["Ga", 0.8327, 0.4988, 0.0568], ["Ga", 0.0004, 0.8327, 0.0586], ["Ga", 0.0002, 0.3337, 0.0563], ["N", 0.0, 0.5, 0.071], ["N", 0.1667, 0.8333, 0.071], ["N", 0.0, 0.0, 0.071], ["N", 0.1667, 0.3333, 0.071], ["N", 0.3333, 0.6667, 0.071], ["N", 0.3333, 0.1667, 0.071], ["N", 0.5, 0.5, 0.071], ["N", 0.6667, 0.8333, 0.071], ["N", 0.5, 0.0, 0.071], ["N", 0.6667, 0.3333, 0.071], ["N", 0.8333, 0.6667, 0.071], ["N", 0.8333, 0.1667, 0.071], ["Ga", 0.0, 0.5, 0.1139], ["Ga", 0.1667, 0.8333, 0.1139], ["Ga", 0.0, 0.0, 0.1139], ["Ga", 0.1667, 0.3333, 0.1139], ["Ga", 0.3333, 0.6667, 0.1139], ["Ga", 0.3333, 0.1667, 0.1139], ["Ga", 0.5, 0.5, 0.1139], ["Ga", 0.6667, 0.8333, 0.1139], ["Ga", 0.5, 0.0, 0.1139], ["Ga", 0.6667, 0.3333, 0.1139], ["Ga", 0.8333, 0.6667, 0.1139], ["Ga", 0.8333, 0.1667, 0.1139], ["N", 0.1667, 0.6667, 0.128], ["N", 0.3333, 1.0, 0.128], ["N", 0.1667, 0.1667, 0.128], ["N", 0.3333, 0.5, 0.128], ["N", 0.5, 0.8333, 0.128], ["N", 0.5, 0.3333, 0.128], ["N", 0.6667, 0.6667, 0.128], ["N", 0.8333, 1.0, 0.128], ["N", 0.6667, 0.1667, 0.128], ["N", 0.8333, 0.5, 0.128], ["N", 0.0, 0.8333, 0.128], ["N", 1.0, 0.3333, 0.128], ["Ga", 0.1667, 0.6667, 0.1709], ["Ga", 0.3333, 1.0, 0.1709], ["Ga", 0.1667, 0.1667, 0.1709], ["Ga", 0.3333, 0.5, 0.1709], ["Ga", 0.5, 0.8333, 0.1709], ["Ga", 0.5, 0.3333, 0.1709], ["Ga", 0.6667, 0.6667, 0.1709], ["Ga", 0.8333, 1.0, 0.1709], ["Ga", 0.6667, 0.1667, 0.1709], ["Ga", 0.8333, 0.5, 0.1709], ["Ga", 0.0, 0.8333, 0.1709], ["Ga", 1.0, 0.3333, 0.1709], ["N", 0.0, 0.5, 0.1849], ["N", 0.1667, 0.8333, 0.1849], ["N", 0.0, 0.0, 0.1849], ["N", 0.1667, 0.3333, 0.1849], ["N", 0.3333, 0.6667, 0.1849], ["N", 0.3333, 0.1667, 0.1849], ["N", 0.5, 0.5, 0.1849], ["N", 0.6667, 0.8333, 0.1849], ["N", 0.5, 0.0, 0.1849], ["N", 0.6667, 0.3333, 0.1849], ["N", 0.8333, 0.6667, 0.1849], ["N", 0.8333, 0.1667, 0.1849], ["Ga", 0.0, 0.5, 0.2278], ["Ga", 0.1667, 0.8333, 0.2278], ["Ga", 0.0, 0.0, 0.2278], ["Ga", 0.1667, 0.3333, 0.2278], ["Ga", 0.3333, 0.6667, 0.2278], ["Ga", 0.3333, 0.1667, 0.2278], ["Ga", 0.5, 0.5, 0.2278], ["Ga", 0.6667, 0.8333, 0.2278], ["Ga", 0.5, 0.0, 0.2278], ["Ga", 0.6667, 0.3333, 0.2278], ["Ga", 0.8333, 0.6667, 0.2278], ["Ga", 0.8333, 0.1667, 0.2278], ["N", 0.1667, 0.6667, 0.2419], ["N", 0.3333, 1.0, 0.2419], ["N", 0.1667, 0.1667, 0.2419], ["N", 0.3333, 0.5, 0.2419], ["N", 0.5, 0.8333, 0.2419], ["N", 0.5, 0.3333, 0.2419], ["N", 0.6667, 0.6667, 0.2419], ["N", 0.8333, 1.0, 0.2419], ["N", 0.6667, 0.1667, 0.2419], ["N", 0.8333, 0.5, 0.2419], ["N", 0.0, 0.8333, 0.2419], ["N", 1.0, 0.3333, 0.2419], ["H", 0.3333, 1.0, 0.2642], ["H", 0.1667, 0.1667, 0.2642], ["H", 0.3333, 0.5, 0.2642], ["H", 0.5, 0.8333, 0.2642], ["H", 0.6667, 0.6667, 0.2642], ["H", 0.6667, 0.1667, 0.2642], ["H", 0.8333, 0.5, 0.2642], ["H", 0.0, 0.8333, 0.2642], ["H", 1.0, 0.3333, 0.2642], ["O", 0.0559, 0.8092, 0.7242], ["Si", 0.4574, 0.9288, 0.6901], ["O", 0.2076, 0.1202, 0.9022], ["O", 0.7167, 0.0265, 0.9101], ["O", 0.9571, 0.4358, 0.8044], ["O", 0.2228, 0.7403, 0.9171], ["O", 0.2524, 0.3786, 0.8027], ["O", 0.8185, 0.6351, 0.6558], ["O", 0.3229, 0.1731, 0.652], ["O", 0.8568, 0.5241, 0.7006], ["O", 0.6497, 0.9301, 0.7741], ["O", 0.0766, 0.7026, 0.8389], ["O", 0.8043, 0.41, 0.8482], ["Lu", 0.9961, 0.3134, 0.9271], ["O", 0.1334, 0.2383, 0.7296], ["Si", 0.8383, 0.9963, 0.9027], ["O", 0.7922, 0.186, 0.8257], ["O", 0.2322, 0.0927, 0.7], ["Lu", 0.7339, 0.5067, 0.7436], ["O", 0.6007, 0.4395, 0.698], ["O", 0.1383, 0.2957, 0.9582], ["Si", 0.1684, 0.68, 0.9494], ["O", 0.0234, 0.3918, 0.8589], ["O", 0.6404, 0.7912, 0.96], ["Si", 0.1834, 0.0361, 0.6669], ["Si", 0.3656, 0.6947, 0.8299], ["Lu", 0.7076, 0.9024, 0.7314], ["O", 0.4061, 0.4432, 0.9026], ["O", 0.4789, 0.4879, 0.6502], ["O", 0.4475, 0.4792, 0.9603], ["O", 0.428, 0.5533, 0.6969], ["Lu", 0.556, 0.9186, 0.877], ["Lu", 0.8811, 0.5926, 0.8157], ["O", 0.9539, 0.2653, 0.7644], ["Lu", 0.1505, 0.4691, 0.7777], ["O", 0.6719, 0.3445, 0.9583], ["O", 0.5087, 0.4424, 0.7574], ["Si", 0.9697, 0.1721, 0.7388], ["O", 0.2737, 0.6599, 0.8019], ["Lu", 0.3781, 0.3398, 0.6877], ["O", 0.3693, 0.5812, 0.7532], ["Si", 0.8576, 0.8699, 0.8463], ["O", 0.5775, 0.6685, 0.7917], ["Lu", 0.1351, 0.5931, 0.88], ["O", 0.194, 0.2625, 0.856], ["O", 0.931, 0.0081, 0.747], ["Si", 0.8012, 0.4194, 0.8836], ["Lu", 0.3058, 0.2903, 0.935], ["O", 0.1594, 0.8141, 0.9623], ["Si", 0.0933, 0.7452, 0.7532], ["O", 0.6672, 0.4309, 0.8933], ["Si", 0.3019, 0.3953, 0.8362], ["O", 0.6324, 0.7641, 0.6563], ["O", 0.837, 0.7089, 0.9631], ["Si", 0.5205, 0.5958, 0.7587], ["O", 0.5355, 0.8163, 0.8283], ["O", 0.7327, 0.3178, 0.74], ["O", 0.5097, 0.7268, 0.8926], ["O", 0.6585, 0.6907, 0.7384], ["Lu", 0.1371, 0.0413, 0.7415], ["O", 0.0133, 0.537, 0.9574], ["O", 0.3255, 0.7816, 0.8548], ["O", 0.1664, 0.3555, 0.6547], ["Si", 0.6456, 0.834, 0.8008], ["Lu", 0.2915, 0.9713, 0.9212], ["O", 0.4577, 0.4097, 0.8374], ["Lu", 0.3054, 0.639, 0.714], ["O", 0.8071, 0.7054, 0.8459], ["O", 0.4776, 0.994, 0.9594], ["O", 0.894, 0.2591, 0.6596], ["O", 0.7997, 0.8987, 0.8157], ["O", 0.8336, 0.1926, 0.9588], ["Lu", 0.7931, 0.5297, 0.9347], ["O", 0.3337, 0.5525, 0.8483], ["O", 0.0431, 0.5291, 0.6512], ["Si", 0.3282, 0.0222, 0.7888], ["O", 0.9869, 0.1398, 0.8952], ["Lu", 0.6403, 0.1486, 0.9344], ["O", 0.1621, 0.8816, 0.656], ["O", 0.5216, 0.8369, 0.7057], ["O", 0.0402, 0.0278, 0.6561], ["O", 0.4845, 0.0372, 0.8999], ["Si", 0.904, 0.3419, 0.8348], ["Lu", 0.4758, 0.3236, 0.7955], ["Si", 0.7556, 0.7703, 0.9427], ["O", 0.497, 0.1252, 0.788], ["O", 0.3225, 0.1352, 0.9579], ["Lu", 0.5753, 0.5605, 0.8773], ["O", 0.9476, 0.6726, 0.772], ["Lu", 0.7409, 0.2361, 0.7816], ["O", 0.498, 0.9685, 0.6557], ["Si", 0.4843, 0.6296, 0.6651], ["O", 0.3572, 0.6536, 0.6541], ["O", 0.0197, 0.9878, 0.8545], ["Si", 0.0524, 0.3969, 0.6671], ["Si", 0.2134, 0.8477, 0.8476], ["O", 0.8344, 0.1276, 0.7165], ["O", 0.2902, 0.8136, 0.6958], ["O", 0.7006, 0.4219, 0.7911], ["Si", 0.1135, 0.1249, 0.8759], ["O", 0.9359, 0.5627, 0.8967], ["O", 0.0999, 0.4714, 0.6988], ["Si", 0.736, 0.495, 0.6761], ["O", 0.775, 0.9038, 0.8725], ["O", 0.1417, 0.633, 0.7458], ["Lu", 0.0669, 0.6914, 0.6862], ["O", 0.5299, 0.0778, 0.7064], ["O", 0.2914, 0.6572, 0.9638], ["Lu", 0.4006, 0.6046, 0.9286], ["O", 0.6971, 0.6524, 0.9178], ["O", 0.8079, 0.3032, 0.904], ["O", 0.6943, 0.3532, 0.6567], ["O", 0.8744, 0.9182, 0.9283], ["O", 0.1811, 0.4884, 0.9131], ["O", 0.2862, 0.9601, 0.8216], ["Lu", 0.7326, 0.2365, 0.6988], ["O", 0.2767, 0.1333, 0.7799], ["O", 0.2026, 0.9054, 0.8781], ["O", 0.227, 0.8931, 0.7664]]}, "structure_after_r2scan": {"lattice_angstrom": [[9.567, 5.524, 0.0], [-9.567, 5.524, 0.0], [0.0, 0.0, 45.597]], "sites_fractional": [["Ga", 0.0059, 0.5068, 0.6117], ["Ga", 0.1693, 0.8415, 0.6147], ["Ga", 0.0029, 0.0039, 0.6168], ["Ga", 0.1723, 0.3365, 0.6141], ["Ga", 0.3369, 0.6684, 0.6147], ["Ga", 0.3379, 0.1713, 0.6118], ["Ga", 0.5012, 0.4983, 0.6105], ["Ga", 0.6639, 0.8277, 0.6178], ["Ga", 0.5014, 0.9958, 0.6166], ["Ga", 0.6726, 0.3349, 0.6159], ["Ga", 0.831, 0.6639, 0.6162], ["Ga", 0.8443, 0.1806, 0.6194], ["N", 0.1744, 0.6775, 0.6009], ["N", 0.3385, 0.0027, 0.601], ["N", 0.1676, 0.1685, 0.6001], ["N", 0.3342, 0.5013, 0.5991], ["N", 0.5045, 0.8336, 0.6009], ["N", 0.5075, 0.3337, 0.6], ["N", 0.6705, 0.6679, 0.6004], ["N", 0.8331, 0.0037, 0.6056], ["N", 0.6713, 0.1667, 0.6037], ["N", 0.8358, 0.5015, 0.6006], ["N", 0.9972, 0.8333, 0.602], ["N", 0.0043, 0.3368, 0.6003], ["Ga", 0.1688, 0.669, 0.5581], ["Ga", 0.3345, 0.9996, 0.5583], ["Ga", 0.1659, 0.1669, 0.558], ["Ga", 0.3324, 0.5001, 0.5574], ["Ga", 0.501, 0.8334, 0.5587], ["Ga", 0.5016, 0.3332, 0.5575], ["Ga", 0.6683, 0.6682, 0.5581], ["Ga", 0.8328, 0.0007, 0.5603], ["Ga", 0.6677, 0.1664, 0.5598], ["Ga", 0.8329, 0.5004, 0.5582], ["Ga", 0.999, 0.8331, 0.559], ["Ga", 0.0, 0.3326, 0.5581], ["N", 0.0, 0.5, 0.5443], ["N", 0.1667, 0.8333, 0.5443], ["N", 0.0, 0.0, 0.5443], ["N", 0.1667, 0.3333, 0.5443], ["N", 0.3333, 0.6667, 0.5443], ["N", 0.3333, 0.1667, 0.5443], ["N", 0.5, 0.5, 0.5443], ["N", 0.6667, 0.8333, 0.5443], ["N", 0.5, 0.0, 0.5443], ["N", 0.6667, 0.3333, 0.5443], ["N", 0.8333, 0.6667, 0.5443], ["N", 0.8333, 0.1667, 0.5443], ["Ga", 0.0, 0.5, 0.5014], ["Ga", 0.1667, 0.8333, 0.5014], ["Ga", 0.0, 0.0, 0.5014], ["Ga", 0.1667, 0.3333, 0.5014], ["Ga", 0.3333, 0.6667, 0.5014], ["Ga", 0.3333, 0.1667, 0.5014], ["Ga", 0.5, 0.5, 0.5014], ["Ga", 0.6667, 0.8333, 0.5014], ["Ga", 0.5, 0.0, 0.5014], ["Ga", 0.6667, 0.3333, 0.5014], ["Ga", 0.8333, 0.6667, 0.5014], ["Ga", 0.8333, 0.1667, 0.5014], ["N", 0.1667, 0.6667, 0.4874], ["N", 0.3333, 1.0, 0.4874], ["N", 0.1667, 0.1667, 0.4874], ["N", 0.3333, 0.5, 0.4874], ["N", 0.5, 0.8333, 0.4874], ["N", 0.5, 0.3333, 0.4874], ["N", 0.6667, 0.6667, 0.4874], ["N", 0.8333, 1.0, 0.4874], ["N", 0.6667, 0.1667, 0.4874], ["N", 0.8333, 0.5, 0.4874], ["N", 0.0, 0.8333, 0.4874], ["N", 1.0, 0.3333, 0.4874], ["Ga", 0.1667, 0.6667, 0.4445], ["Ga", 0.3333, 1.0, 0.4445], ["Ga", 0.1667, 0.1667, 0.4445], ["Ga", 0.3333, 0.5, 0.4445], ["Ga", 0.5, 0.8333, 0.4445], ["Ga", 0.5, 0.3333, 0.4445], ["Ga", 0.6667, 0.6667, 0.4445], ["Ga", 0.8333, 1.0, 0.4445], ["Ga", 0.6667, 0.1667, 0.4445], ["Ga", 0.8333, 0.5, 0.4445], ["Ga", 0.0, 0.8333, 0.4445], ["Ga", 1.0, 0.3333, 0.4445], ["N", 0.0, 0.5, 0.4304], ["N", 0.1667, 0.8333, 0.4304], ["N", 0.0, 0.0, 0.4304], ["N", 0.1667, 0.3333, 0.4304], ["N", 0.3333, 0.6667, 0.4304], ["N", 0.3333, 0.1667, 0.4304], ["N", 0.5, 0.5, 0.4304], ["N", 0.6667, 0.8333, 0.4304], ["N", 0.5, 0.0, 0.4304], ["N", 0.6667, 0.3333, 0.4304], ["N", 0.8333, 0.6667, 0.4304], ["N", 0.8333, 0.1667, 0.4304], ["Ga", 0.0, 0.5, 0.3875], ["Ga", 0.1667, 0.8333, 0.3875], ["Ga", 0.0, 0.0, 0.3875], ["Ga", 0.1667, 0.3333, 0.3875], ["Ga", 0.3333, 0.6667, 0.3875], ["Ga", 0.3333, 0.1667, 0.3875], ["Ga", 0.5, 0.5, 0.3875], ["Ga", 0.6667, 0.8333, 0.3875], ["Ga", 0.5, 0.0, 0.3875], ["Ga", 0.6667, 0.3333, 0.3875], ["Ga", 0.8333, 0.6667, 0.3875], ["Ga", 0.8333, 0.1667, 0.3875], ["N", 0.1667, 0.6667, 0.3735], ["N", 0.3333, 1.0, 0.3735], ["N", 0.1667, 0.1667, 0.3735], ["N", 0.3333, 0.5, 0.3735], ["N", 0.5, 0.8333, 0.3735], ["N", 0.5, 0.3333, 0.3735], ["N", 0.6667, 0.6667, 0.3735], ["N", 0.8333, 1.0, 0.3735], ["N", 0.6667, 0.1667, 0.3735], ["N", 0.8333, 0.5, 0.3735], ["N", 0.0, 0.8333, 0.3735], ["N", 1.0, 0.3333, 0.3735], ["H", 0.3333, 1.0, 0.3511], ["H", 0.1667, 0.1667, 0.3511], ["H", 0.3333, 0.5, 0.3511], ["H", 0.5, 0.8333, 0.3511], ["H", 0.6667, 0.6667, 0.3511], ["H", 0.6667, 0.1667, 0.3511], ["H", 0.8333, 0.5, 0.3511], ["H", 0.0, 0.8333, 0.3511], ["H", 1.0, 0.3333, 0.3511], ["Ga", 0.9984, 0.501, 0.9998], ["Ga", 0.1667, 0.834, 0.0019], ["Ga", 0.9997, 0.0022, 0.0065], ["Ga", 0.1624, 0.3297, 0.9976], ["Ga", 0.3278, 0.6625, 0.0037], ["Ga", 0.3342, 0.1591, 0.9974], ["Ga", 0.4901, 0.4934, 0.999], ["Ga", 0.6577, 0.8256, 0.0001], ["Ga", 0.4939, 0.9954, 0.9986], ["Ga", 0.6624, 0.3305, 0.9984], ["Ga", 0.8296, 0.6689, 0.0035], ["Ga", 0.831, 0.1696, 0.9981], ["N", 0.1606, 0.665, 0.0158], ["N", 0.3311, 0.9976, 0.015], ["N", 0.1688, 0.1665, 0.0137], ["N", 0.3252, 0.4938, 0.0149], ["N", 0.4973, 0.8309, 0.0145], ["N", 0.4962, 0.3291, 0.0132], ["N", 0.6589, 0.6608, 0.0149], ["N", 0.8285, 0.9977, 0.0126], ["N", 0.6634, 0.1647, 0.0135], ["N", 0.8315, 0.5003, 0.0133], ["N", 0.9996, 0.8351, 0.0152], ["N", 0.9987, 0.3343, 0.0132], ["Ga", 0.1654, 0.666, 0.0578], ["Ga", 0.3341, 0.0008, 0.0569], ["Ga", 0.1698, 0.1691, 0.0569], ["Ga", 0.3323, 0.4984, 0.057], ["Ga", 0.4998, 0.8341, 0.057], ["Ga", 0.4997, 0.3327, 0.0559], ["Ga", 0.6641, 0.6651, 0.0572], ["Ga", 0.831, 0.0002, 0.0569], ["Ga", 0.6659, 0.1665, 0.056], ["Ga", 0.8329, 0.4986, 0.0566], ["Ga", 0.0008, 0.833, 0.0582], ["Ga", 0.0005, 0.3338, 0.0561], ["N", 0.0, 0.5, 0.071], ["N", 0.1667, 0.8333, 0.071], ["N", 0.0, 0.0, 0.071], ["N", 0.1667, 0.3333, 0.071], ["N", 0.3333, 0.6667, 0.071], ["N", 0.3333, 0.1667, 0.071], ["N", 0.5, 0.5, 0.071], ["N", 0.6667, 0.8333, 0.071], ["N", 0.5, 0.0, 0.071], ["N", 0.6667, 0.3333, 0.071], ["N", 0.8333, 0.6667, 0.071], ["N", 0.8333, 0.1667, 0.071], ["Ga", 0.0, 0.5, 0.1139], ["Ga", 0.1667, 0.8333, 0.1139], ["Ga", 0.0, 0.0, 0.1139], ["Ga", 0.1667, 0.3333, 0.1139], ["Ga", 0.3333, 0.6667, 0.1139], ["Ga", 0.3333, 0.1667, 0.1139], ["Ga", 0.5, 0.5, 0.1139], ["Ga", 0.6667, 0.8333, 0.1139], ["Ga", 0.5, 0.0, 0.1139], ["Ga", 0.6667, 0.3333, 0.1139], ["Ga", 0.8333, 0.6667, 0.1139], ["Ga", 0.8333, 0.1667, 0.1139], ["N", 0.1667, 0.6667, 0.128], ["N", 0.3333, 1.0, 0.128], ["N", 0.1667, 0.1667, 0.128], ["N", 0.3333, 0.5, 0.128], ["N", 0.5, 0.8333, 0.128], ["N", 0.5, 0.3333, 0.128], ["N", 0.6667, 0.6667, 0.128], ["N", 0.8333, 1.0, 0.128], ["N", 0.6667, 0.1667, 0.128], ["N", 0.8333, 0.5, 0.128], ["N", 0.0, 0.8333, 0.128], ["N", 1.0, 0.3333, 0.128], ["Ga", 0.1667, 0.6667, 0.1709], ["Ga", 0.3333, 1.0, 0.1709], ["Ga", 0.1667, 0.1667, 0.1709], ["Ga", 0.3333, 0.5, 0.1709], ["Ga", 0.5, 0.8333, 0.1709], ["Ga", 0.5, 0.3333, 0.1709], ["Ga", 0.6667, 0.6667, 0.1709], ["Ga", 0.8333, 1.0, 0.1709], ["Ga", 0.6667, 0.1667, 0.1709], ["Ga", 0.8333, 0.5, 0.1709], ["Ga", 0.0, 0.8333, 0.1709], ["Ga", 1.0, 0.3333, 0.1709], ["N", 0.0, 0.5, 0.1849], ["N", 0.1667, 0.8333, 0.1849], ["N", 0.0, 0.0, 0.1849], ["N", 0.1667, 0.3333, 0.1849], ["N", 0.3333, 0.6667, 0.1849], ["N", 0.3333, 0.1667, 0.1849], ["N", 0.5, 0.5, 0.1849], ["N", 0.6667, 0.8333, 0.1849], ["N", 0.5, 0.0, 0.1849], ["N", 0.6667, 0.3333, 0.1849], ["N", 0.8333, 0.6667, 0.1849], ["N", 0.8333, 0.1667, 0.1849], ["Ga", 0.0, 0.5, 0.2278], ["Ga", 0.1667, 0.8333, 0.2278], ["Ga", 0.0, 0.0, 0.2278], ["Ga", 0.1667, 0.3333, 0.2278], ["Ga", 0.3333, 0.6667, 0.2278], ["Ga", 0.3333, 0.1667, 0.2278], ["Ga", 0.5, 0.5, 0.2278], ["Ga", 0.6667, 0.8333, 0.2278], ["Ga", 0.5, 0.0, 0.2278], ["Ga", 0.6667, 0.3333, 0.2278], ["Ga", 0.8333, 0.6667, 0.2278], ["Ga", 0.8333, 0.1667, 0.2278], ["N", 0.1667, 0.6667, 0.2419], ["N", 0.3333, 1.0, 0.2419], ["N", 0.1667, 0.1667, 0.2419], ["N", 0.3333, 0.5, 0.2419], ["N", 0.5, 0.8333, 0.2419], ["N", 0.5, 0.3333, 0.2419], ["N", 0.6667, 0.6667, 0.2419], ["N", 0.8333, 1.0, 0.2419], ["N", 0.6667, 0.1667, 0.2419], ["N", 0.8333, 0.5, 0.2419], ["N", 0.0, 0.8333, 0.2419], ["N", 1.0, 0.3333, 0.2419], ["H", 0.3333, 1.0, 0.2642], ["H", 0.1667, 0.1667, 0.2642], ["H", 0.3333, 0.5, 0.2642], ["H", 0.5, 0.8333, 0.2642], ["H", 0.6667, 0.6667, 0.2642], ["H", 0.6667, 0.1667, 0.2642], ["H", 0.8333, 0.5, 0.2642], ["H", 0.0, 0.8333, 0.2642], ["H", 1.0, 0.3333, 0.2642], ["O", 0.0546, 0.8003, 0.7246], ["Si", 0.4567, 0.9254, 0.6899], ["O", 0.2171, 0.1192, 0.9008], ["O", 0.7256, 0.0268, 0.9091], ["O", 0.9723, 0.432, 0.8062], ["O", 0.2326, 0.7343, 0.917], ["O", 0.2597, 0.3774, 0.8028], ["O", 0.8193, 0.6307, 0.6567], ["O", 0.3223, 0.1696, 0.652], ["O", 0.8537, 0.511, 0.7007], ["O", 0.6626, 0.9443, 0.7744], ["O", 0.0803, 0.6928, 0.8386], ["O", 0.8091, 0.4004, 0.8483], ["Lu", 0.9982, 0.3084, 0.9261], ["O", 0.1397, 0.2327, 0.7276], ["Si", 0.845, 0.9918, 0.9024], ["O", 0.7973, 0.1777, 0.8259], ["O", 0.2339, 0.0816, 0.6999], ["Lu", 0.7363, 0.4923, 0.7451], ["O", 0.5984, 0.4333, 0.6987], ["O", 0.1365, 0.2871, 0.9583], ["Si", 0.173, 0.6767, 0.9492], ["O", 0.0222, 0.3787, 0.8612], ["O", 0.6433, 0.7869, 0.9601], ["Si", 0.1844, 0.031, 0.6667], ["Si", 0.3712, 0.6989, 0.8291], ["Lu", 0.7116, 0.9023, 0.7305], ["O", 0.4175, 0.4464, 0.9027], ["O", 0.4797, 0.4847, 0.6504], ["O", 0.4475, 0.4762, 0.9605], ["O", 0.4268, 0.5494, 0.6968], ["Lu", 0.5614, 0.9195, 0.8761], ["Lu", 0.884, 0.5797, 0.8159], ["O", 0.9619, 0.2591, 0.7641], ["Lu", 0.1545, 0.465, 0.7781], ["O", 0.6769, 0.3431, 0.9583], ["O", 0.5202, 0.446, 0.7599], ["Si", 0.9773, 0.1698, 0.7377], ["O", 0.2825, 0.6636, 0.8007], ["Lu", 0.3722, 0.3345, 0.6882], ["O", 0.3729, 0.5758, 0.7532], ["Si", 0.867, 0.869, 0.8456], ["O", 0.5838, 0.6779, 0.7912], ["Lu", 0.1465, 0.5872, 0.8794], ["O", 0.2025, 0.2654, 0.856], ["O", 0.9353, 0.0047, 0.7461], ["Si", 0.8101, 0.4177, 0.8834], ["Lu", 0.3073, 0.2893, 0.9342], ["O", 0.1643, 0.8118, 0.9618], ["Si", 0.0901, 0.7347, 0.7535], ["O", 0.6791, 0.4357, 0.8926], ["Si", 0.3092, 0.3986, 0.8362], ["O", 0.6319, 0.7618, 0.6563], ["O", 0.8402, 0.7049, 0.9634], ["Si", 0.5264, 0.5969, 0.759], ["O", 0.5413, 0.8221, 0.8277], ["O", 0.7329, 0.3033, 0.7412], ["O", 0.5154, 0.728, 0.892], ["O", 0.6597, 0.6918, 0.7379], ["Lu", 0.139, 0.0317, 0.7413], ["O", 0.0164, 0.5358, 0.9573], ["O", 0.3312, 0.7854, 0.854], ["O", 0.1665, 0.3514, 0.6546], ["Si", 0.6538, 0.842, 0.8008], ["Lu", 0.2936, 0.9672, 0.9206], ["O", 0.4659, 0.4154, 0.8375], ["Lu", 0.3066, 0.6361, 0.7146], ["O", 0.8189, 0.7054, 0.8444], ["O", 0.4818, 0.9897, 0.9596], ["O", 0.8943, 0.2567, 0.6594], ["O", 0.8062, 0.9021, 0.8159], ["O", 0.8363, 0.1897, 0.9588], ["Lu", 0.8021, 0.5272, 0.9343], ["O", 0.3342, 0.5547, 0.8477], ["O", 0.0441, 0.5256, 0.6511], ["Si", 0.325, 0.0131, 0.7896], ["O", 0.9938, 0.1347, 0.8949], ["Lu", 0.6439, 0.1444, 0.9343], ["O", 0.1617, 0.8765, 0.6557], ["O", 0.5215, 0.834, 0.7056], ["O", 0.0411, 0.024, 0.6564], ["O", 0.4878, 0.0341, 0.8999], ["Si", 0.9099, 0.333, 0.8354], ["Lu", 0.4805, 0.3166, 0.7967], ["Si", 0.7605, 0.7677, 0.943], ["O", 0.4946, 0.1058, 0.7894], ["O", 0.3248, 0.1346, 0.9577], ["Lu", 0.5859, 0.5632, 0.8771], ["O", 0.9424, 0.6561, 0.7716], ["Lu", 0.7343, 0.206, 0.7815], ["O", 0.4941, 0.9621, 0.6554], ["Si", 0.4843, 0.6261, 0.6651], ["O", 0.3571, 0.6495, 0.6541], ["O", 0.029, 0.9902, 0.8529], ["Si", 0.0533, 0.3935, 0.6671], ["Si", 0.2105, 0.8412, 0.848], ["O", 0.8416, 0.1271, 0.7156], ["O", 0.2896, 0.8104, 0.6961], ["O", 0.7021, 0.405, 0.792], ["Si", 0.121, 0.1247, 0.875], ["O", 0.9472, 0.5586, 0.8963], ["O", 0.1002, 0.4664, 0.6988], ["Si", 0.733, 0.4886, 0.6766], ["O", 0.7843, 0.8944, 0.873], ["O", 0.1431, 0.6266, 0.7461], ["Lu", 0.0646, 0.6861, 0.686], ["O", 0.5327, 0.0754, 0.7059], ["O", 0.2932, 0.6514, 0.9642], ["Lu", 0.4075, 0.6064, 0.9282], ["O", 0.7045, 0.6521, 0.9179], ["O", 0.8092, 0.3014, 0.905], ["O", 0.6914, 0.349, 0.6565], ["O", 0.8792, 0.9175, 0.9293], ["O", 0.1878, 0.481, 0.9135], ["O", 0.2756, 0.9601, 0.8229], ["Lu", 0.7368, 0.2353, 0.6989], ["O", 0.284, 0.1297, 0.7789], ["O", 0.1941, 0.8904, 0.879], ["O", 0.218, 0.8818, 0.7682]]}, "definitions": "The barrier for holes is the channel's valence edge less the insulator's, and that for electrons is the insulator's conduction edge less the channel's. By our own rule, the glass's valence edge passes over one filled level for every 20 anions, which in oxides usually puts it 0.2 to 0.7 eV under the highest, and with nitrogen can put it further. Its conduction edge passes over up to as many empty levels that are spread over fewer than ten atoms.", "run_times": ["r²SCAN and HSE06 on the channel's crystal (4 atoms): 11 s on 16 vCPUs (Intel Xeon).", "melt, quench and vibrations of the glass with PET-MAD, 6 runs (110 atoms): 1,744 to 3,877 s each on 4 vCPUs (AMD EPYC).", "r²SCAN relaxation of the glass in the DFT code, 6 runs (110 atoms): 116 to 485 s each on 16 vCPUs (AMD EPYC, Intel Xeon).", "levels of the glass in the DFT code, once with HSE06 and twice with dielectric-dependent PBE0, 6 runs (110 atoms): 393 to 853 s each on 16 vCPUs (AMD EPYC, Intel Xeon).", "melt and quench of the insulator on the channel with PET-MAD, 10 runs (287 atoms): 1,226 to 1,706 s each on 16 vCPUs (AMD EPYC).", "r²SCAN relaxation of the stack in the DFT code, 10 runs (377 atoms): 458 to 959 s each on 16 vCPUs (Intel Xeon)."]}